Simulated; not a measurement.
{"formula": "La3HfBi5", "space_group": "P6_3/mcm", "property": "dilute substitutional solute", "of": {"solute": "Al"}, "method": {"name": "r²SCAN+rVV10 supercell, relaxed in a fixed cell and corrected for its strain", "program": "dft", "known_error": "In pure non-magnetic metals, plain r²SCAN missed 22 measured heats of solution by 0.13 eV on average and up to 0.5, 32 changes of volume by 0.6 Å³ and up to 3.8, with transition metals' the worst, and 18 bindings with a vacancy by 0.07 eV and up to 0.2, and all three heats at saturation were 0.3 to 0.7 eV too high; no compound was checked."}, "notes": ["One atom of Al took the place of one of Hf or Bi or La in a supercell of 54 atoms that repeats every 9.8 Å, and the atoms were relaxed in the fixed cell. Each of four unlike sites was calculated.", "An element's sites are numbered in the order in which the structure lists them.", "The values leave out spin–orbit coupling."], "caution": "Some of these results are doubtful; see the notes after them.", "values": {"replaces": "Hf", "heat_of_solution_from_its_element_eV": 0.74, "chemical_potential_of_the_replaced_atom_for_that_heat_from_its_element_eV": -0.98, "heat_of_solution_at_saturation_eV": 1.02, "change_of_volume_Å3_per_solute_atom": -1.0}, "structure": {"cell": {"a": 9.812, "c": 6.507}, "sites": [["La", "6g", 0.3811, 0, 0.25], ["Hf", "2b", 0, 0, 0], ["Bi", "4d", "1/3", "2/3", 0], ["Bi", "6g", 0.7416, 0, 0.25]], "relaxed_in": "r²SCAN+rVV10", "starting_structure": "a measured one from the Crystallography Open Database"}, "ground_state": {"method": "r²SCAN+rVV10", "program": "dft", "energy_above_hull_meV_per_atom": 0, "magnetic_order": "none"}, "notes_on_the_results": {"notes": ["Its heat of solution on Hf is 0.74 eV, counted from fcc Al (space group Fm-3m). That is for the growth of the host that favours the solute most, with a chemical potential, counted from the element at 0 K, of −0.98 eV for Hf, in equilibrium with solid LaBi from the Materials Project and solid LaBi₂ from our own calculations. The heat would be 1.01 eV on Bi2, 1.24 eV on Bi1 and 1.38 eV on La, in the growth that favours each. So those differences needn't be site preferences. The Al prefers the site of Hf to that of Bi2 by 0.70 eV where the host is grown poorest in Hf, the site of Bi2 to that of Hf by 0.60 eV where it is poorest in Bi, and the site of Hf to that of La by 0.28 eV where it is poorest in La. At saturation the heat on Hf is 1.02 eV, with chemical potentials, counted from the elements at 0 K, of −0.28 eV for Al and −0.98 eV for Hf, in equilibrium with solid LaBi from the Materials Project, solid HfAl₂ from the Materials Project and solid LaBi₂ from our own calculations. That heat depends on how stable solid LaBi₂ really is, for which only a predicted structure was used. The higher the heat at saturation, the less dissolves.", "With the Al on Hf, relaxing moves the nearest atoms: 6 Bi by 0.02 Å inwards; 2 Hf by 0.07 Å inwards. The Al stays on the site, and as nearest neighbours has 6 Bi at 2.99 Å and 2 Hf at 3.19 Å. By the cell's stress and the host's bulk modulus, each atom of Al would shrink the crystal by 1.0 Å³, or 3% of a mean atom's volume. This state has no moments, and no run started with one on the solute.", "On Bi2 the Al would change the volume by −6.2 Å³, and has 2 Hf at 2.91 Å and 5 La at 3.25 to 3.59 Å. On Bi1 it would change the volume by −8.2 Å³, and has 2 Bi at 3.15 Å and 6 La at 3.46 Å. On La it would change the volume by −1.9 Å³, ends 0.80 Å off the site, and has 4 Bi at 2.94 to 3.20 Å.", "No site between the atoms was calculated. Each cell was relaxed again after the Al had been pushed 0.3 Å off its place, so that no symmetry could hold it. That lowered the cell's energy by 0.05 eV for the lone Al on La, and the results above are for that form. A lower form may still have been missed. Zero-point motion and the entropy of vibrations are left out."]}, "run_times": {"this_property": ["Choice of a supercell: 2 s on 16 vCPUs (AMD EPYC).", "r²SCAN+rVV10 single point (18 atoms, 324 k-points): 46 s on 4 vCPUs (AMD EPYC 9R45).", "r²SCAN+rVV10 single point, 7 runs: from 21 s (18 atoms, 324 k-points) to 6.0 min (54 atoms, 108 k-points) on 16 vCPUs (AMD EPYC), summing to 16 min.", "r²SCAN+rVV10 relaxation in a fixed cell, 13 runs (54 atoms, 18 k-points): from 33 s (4 steps) to 3.1 min (6 steps) on 16 vCPUs (AMD EPYC), summing to 22 min.", "Together these used 10 vCPU-hours.", "Its runs, timed or not, include those on the perfect crystal, but not any shared ones behind its elements' energies and its competing phases."]}}